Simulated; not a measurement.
{"property": "adsorption energy", "adsorbate": "CCTBA", "adsorbate_name": "dicobalt hexacarbonyl tert-butylacetylene", "adsorbate_formula": "C12H10Co2O6", "surface": "a free monolayer of h-BN", "series": ["Adsorption of CCTBA on layered materials, changing the material"], "definition": "The energy of the slab with one adsorbate, less those of the relaxed clean slab and the free adsorbate, so that a negative one means binding. It has no zero-point, thermal or spin–orbit term.", "method": "Plane-wave PAW DFT, with a dipole correction and Gaussian smearing of 0.01 eV, extrapolated to none. r²SCAN+rVV10 relaxed the slabs at a cutoff of 570 eV with the Γ point. rev-vdW-DF2, RPBE-D3, HSE06-D3 and ωB97M-V are self-consistent single points on those structures, at 510 eV (570 for ωB97M-V). D3 is the dftd3 library's, with zero damping for RPBE and Becke–Johnson damping for HSE06. The free adsorbate is in a box, at Γ, relaxed from a conformer that the learned potential OrbMol chose. The DFT code's cutoffs are the middle of a smooth edge, and its single points have its search for lower electronic states. The slab's runs have no spin, and that with the adsorbate was tested for a magnetic state.", "slab": "The sheet has the bulk crystal's lattice, and one atom is held so that it can't drift. Its cell has 25 B and 25 N, and one adsorbate on one side, which is 0.74 per nm².", "search": "The learned potential PET-MAD with D3 and another learned potential proposed poses from 240 starts and 52 further moves. DFT took a few steps in 14 trials, and went on to relax 4. The search was for the whole molecule, and didn't look for its reactions, whose products may lie much lower. A further search with PET-MAD, from 80 more starts, let the molecule's ligands slip on its metal, and DFT's trials include its best whole poses. Starts were put in contact, so a barrier may lie between the gas and a structure here.", "known_errors": "Against 9 measured energies of hydrocarbons, N₂ and CO on graphite or graphene, r²SCAN+rVV10 passed our check. It missed them by 0.01 eV on average (3% of their mean), and changes between like cases by 0.02 eV (7%). The other methods' errors in the energies were 6% in rev-vdW-DF2 and 6% in RPBE-D3. None of those adsorbates had Co, so this case counts as unchecked. In 76 adsorptions of molecules on silicon and, less often, its oxide and nitride, mostly weak ones, the mean differences from our values corrected to CCSD(T) were 8% (0.05 eV) for r²SCAN+rVV10, 10% for rev-vdW-DF2, 12% for ωB97M-V, 15% for RPBE-D3 and 17% for HSE06-D3. In 70 random cases, two searches that were at least as thorough as this one differed by over 0.05 eV in five (by up to 1.2 eV, or about 50%), and in a sixth only one of them found a minimum with the molecule whole. So a lower structure is missed in a few per cent or more. In 25 cases, 1.3 to 2 times the area moved the energy by 0.02 eV on average (1%), and 0.19 at most. In 27 cases on nine crystalline faces, a slab half as thick again moved it by 0.01 eV on average (1%) and 0.08 at most, but on rutile TiO₂(110) the thickness moved it by up to 0.3 eV (12%).", "adsorption_energy_eV": {"r²SCAN+rVV10": -0.72, "rev-vdW-DF2": -0.68, "RPBE-D3": -0.68, "HSE06-D3": -0.8, "ωB97M-V": -0.84}, "agreement": "The 5 functionals agree on the sign. They span 0.16 eV, or 22% of r²SCAN+rVV10's value.", "log10_of_the_desorption_rate_per_s": {"about": "Only an estimate, which takes the binding energy for the barrier. Its prefactor of 1e16 per second is assumed, and could be off by two or three powers of ten. Each 0.1 eV of error in the energy is about another, and r²SCAN+rVV10 mostly binds too strongly, so the true rate is probably higher, and may lie outside the range. A reaction may come first.", "150 °C": {"r²SCAN+rVV10": 7, "range_over_the_functionals": [6, 8]}, "300 °C": {"r²SCAN+rVV10": 10, "range_over_the_functionals": [9, 10]}}, "in_r²SCAN+rVV10": {"geometry": {"about": "A bond here is a distance within 0.4 Å of the sum of two covalent radii, or 0.3 Å with H.", "binding": "No atom of it is within bonding distance of the surface, and it has no ordinary hydrogen bond.", "pair_that_comes_nearest_to_a_bond_ang": {"adsorbate H to surface B": 2.44}, "height_of_its_lowest_C_over_the_outermost_B_and_N_ang": 3.03, "its_most_changed_bonds_free_and_adsorbed_ang": {"Co–Co": [[2.445, 2.459]], "Co–C": [[1.944, 1.932], [1.966, 1.973], [1.965, 1.972], [1.94, 1.933]]}, "largest_move_in_the_slab_but_for_H_ang": {"B": 0.1}, "shortest_distance_to_its_periodic_images_ang": 5.19}, "parts_of_the_energy_eV": {"straining_the_slab": 0.02, "straining_the_adsorbate": 0.01, "between_its_periodic_images_without_the_slab": -0.02, "joining_the_two_in_those_shapes": -0.73}, "rVV10's_term_within_the_whole_eV": -0.55, "bader_charges_e": {"net_on_the_adsorbate's_atoms": -0.03}, "dipole_of_the_free_adsorbate_debye": 2.81, "shift_of_the_vacuum_level_on_adsorption_eV": 0.22, "structure": {"about": "In Å, from the slab's nearest atom, with z along the outward normal.", "cell_ang": [[12.503, 0.0, 0.0], [-6.251, 10.828, 0.0], [0.0, 0.0, 24.0]], "adsorbate": ["C -2.69 -2.68 4.13", "C -2.09 -1.39 4.71", "C -2.84 -0.18 4.11", "C -2.22 -1.38 6.23", "C -0.66 -1.30 4.26", "C 0.06 -1.27 3.13", "Co 0.95 -2.43 4.40", "C 1.05 -2.71 6.16", "O 1.11 -2.88 7.28", "C 2.61 -2.57 3.75", "O 3.66 -2.66 3.31", "C 0.35 -3.96 3.80", "O -0.01 -4.95 3.37", "Co 0.80 0.03 4.36", "C 0.00 1.46 3.74", "O -0.49 2.40 3.31", "C 0.86 0.35 6.12", "O 0.89 0.55 7.24", "C 2.42 0.37 3.72", "O 3.46 0.60 3.28", "H -3.76 -2.72 4.36", "H -2.22 -3.56 4.57", "H -2.57 -2.72 3.05", "H -2.72 -0.14 3.03", "H -3.91 -0.27 4.34", "H -2.49 0.75 4.54", "H -1.70 -2.24 6.67", "H -1.81 -0.47 6.65", "H -3.27 -1.45 6.51", "H -0.05 -1.30 2.07"], "nearest_atoms_of_the_slab": ["B 0.00 0.00 0.00", "N -1.25 -0.73 0.00", "N 1.25 -0.73 0.00", "B -1.25 -2.17 0.02", "B 1.25 -2.17 0.03", "N 0.00 -2.89 0.03", "B -2.50 0.00 0.06", "N -2.50 -2.89 0.07", "N -3.75 -0.73 0.10", "B -3.75 -2.17 0.10", "B 3.75 -2.17 0.10", "B -1.25 2.16 0.09", "N -2.50 1.44 0.10", "B 0.00 -4.34 0.08", "B -2.50 -4.34 0.10", "N 0.00 1.44 0.05", "B 2.50 0.00 0.06", "N 2.50 1.44 0.09", "N 2.50 -2.89 0.07", "N 3.75 -0.73 0.10", "N 5.00 -2.89 0.12", "N -1.25 -5.06 0.10", "N 1.25 -5.06 0.11", "N -1.25 3.60 0.12", "B 3.75 2.16 0.13", "B 5.00 0.00 0.13", "N 5.00 1.44 0.14", "B 1.25 2.16 0.09"]}}, "orbital_levels_from_the_vacuum_eV": {"about": "A thin slab's edges differ from a thick crystal's, and may be those of either face. An empty level within 1.2 eV of the vacuum is left out.", "r²SCAN+rVV10": {"clean_slab_over_the_whole_zone": {"highest_filled": -6.03}, "free_adsorbate": {"highest_filled": -6.08, "lowest_empty": -3.33}, "clean_slab_on_the_mesh": {"highest_filled": -6.44}, "with_the_adsorbate_on_the_mesh": {"highest_filled": -6.23, "lowest_empty": -3.47, "shares_of_those_on_the_adsorbate": [0.99, 1.0]}}, "HSE06": {"clean_slab_over_the_whole_zone": {"highest_filled": -6.57}, "free_adsorbate": {"highest_filled": -6.54, "lowest_empty": -2.63}, "clean_slab_on_the_mesh": {"highest_filled": -7.0}, "with_the_adsorbate_on_the_mesh": {"highest_filled": -6.68, "lowest_empty": -2.76, "shares_of_those_on_the_adsorbate": [0.99, 1.0]}}}, "runs_below": "They are those on the slab with its adsorbate, and any that ran out of memory. The references' had like inputs, and are left out with their warnings. The first steps were stopped after six on purpose, which the DFT code can call a failure.", "run_times": ["relaxations with a learned potential, and not DFT (80 atoms): 74 s on one shared H100.", "search for poses with the learned potential PET-MAD-S 1.6.0 and D3, 2 runs (80 atoms): 1,492 to 1,680 s each on 16 vCPUs (AMD EPYC).", "r²SCAN+rVV10 first steps from several poses in the DFT code, 4 runs (80 atoms): 131 to 1,190 s each on 8 vCPUs (AMD EPYC, Intel Xeon).", "r²SCAN+rVV10 relaxation, 6 runs (80 atoms): 27 to 281 s each on 8 vCPUs (AMD EPYC, Intel Xeon).", "r²SCAN+rVV10 single point, 2 runs (80 atoms): 207 to 234 s each on 8 vCPUs (AMD EPYC, Intel Xeon).", "rev-vdW-DF2 and RPBE single points (80 atoms): 94 s on 8 vCPUs (Intel Xeon).", "HSE06 single point (80 atoms): 195 s on 8 vCPUs (AMD EPYC).", "ωB97M-V single point (80 atoms): 733 s on 8 vCPUs (AMD EPYC)."]}